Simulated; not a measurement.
{"formula": "TiVO4", "space_group": "P2_1/c", "property": "refractive index and optical absorption", "method": {"name": "r²SCAN+U by independent particles, moved to HSE06's gap, without excitons, local fields, phonons or spin–orbit coupling", "program": "dft", "known_error": "We have no test on magnets, and in our tests on 54 other crystals with direct gaps over 1.2 eV, it missed the refractive index measured below the gap by 3% on average."}, "notes": ["HSE06 can hold up moments and open a false gap in a compound that is really a metal, as many with one d electron or a mixed valence are.", "The onsets share the error of HSE06's gap. In our tests on seven magnetic oxides of Ti or V, HSE06's gap was 0.9 to 2.2 eV wider than the measured one.", "Coordinates of k are in the reciprocal axes of the conventional cell.", "The remaining notes are on the crystal's structure and ground state.", "A real form can lie above another if it is made at high pressure or temperature. DFT can also misrank two forms, as r²SCAN puts rutile above anatase, and hcp Co above bcc.", "r²SCAN+U can choose the wrong magnetic order, or give one to a crystal that really has none.", "A U can give moments to a compound with one d electron that really has none, as it does the metal SrVO₃, and VO₂, whose ions really pair."], "caution": "Some of these results are doubtful; see the notes after them.", "structure": {"cell": {"a": 7.34, "b": 4.629, "c": 9.663, "beta": 128.86}, "sites": [["Ti", "4e", 0.1049, 0.0247, 0.1867], ["V", "4e", 0.3663, 0.0047, 0.5799], ["O", "4e", 0.1174, 0.7148, 0.8574], ["O", "4e", 0.1279, 0.2199, 0.0196], ["O", "4e", 0.3734, 0.1877, 0.3962], ["O", "4e", 0.3794, 0.749, 0.7222]], "relaxed_in": "r²SCAN+U (U = 1.4 eV on Ti and 1 eV on V)", "starting_structure": "a calculated one from the Alexandria database"}, "values": {"refractive_index_at_long_wavelengths": 2.41, "electronic_permittivity": 5.82, "refractive_index_at_589_nm": 2.61, "refractive_index_at_589_nm_by_polarisation": {"at 28° from a": 2.46, "along b": 2.63, "at 10° from c": 2.72}, "birefringence_at_long_wavelengths": 0.17, "birefringence_at_589_nm": 0.258, "abbe_number": null, "onset_of_direct_absorption_at_1_per_μm_eV": 2.39, "onset_above_band_gap_eV": 0.03, "onset_of_direct_absorption_at_10_per_μm_eV": 2.67, "direct_absorption_at_589_nm_per_μm": 0, "efficiency_of_an_ideal_solar_cell_0.5_μm_thick_by_direct_absorption_percent": 14.3}, "ground_state": {"method": "r²SCAN+U", "program": "dft", "energy_above_hull_meV_per_atom": 55, "magnetic_order": "ferromagnetic"}, "notes_on_the_results": {"notes": ["Every transition is moved up by 1.52 eV, which makes the least direct gap 2.39 eV, as in HSE06. The band gap in HSE06 is 2.37 eV, and without phonons nothing is absorbed between the two.", "The transition across r²SCAN+U's least direct gap, at the zone-boundary point k = (0.5, 0, 0), is weak: its Kane energy 2|p|²/m is 0.07 eV, as a mean over polarisations. The first transition at that point whose mean Kane energy is 1 eV or more lies 3.02 eV higher.", "Some polarisation reaches 1 per μm at 2.39 eV, and at 2.60 eV all of them do, a spread of 0.21 eV. The first polarisation lies along c and the last at 49° from a, 81° apart.", "Up to 9 eV, the mean ε₂, smoothed by 0.1 eV, has peaks of 2.1 at 2.8 eV and 7.7 at 5.7 eV.", "The mean index rises by 0.1978 from 656 to 486 nm, for an Abbe number of 8.1, which doesn't count, since the crystal absorbs at or near those wavelengths.", "Sunlight (AM1.5G) offers 8.0 mA/cm² above the band gap of 2.37 eV, of which a film 500 nm thick on a mirror, with no reflection at its front, absorbs 7.5. With only the radiative loss of a perfect absorber with that gap, a film's efficiency would be 14.3%. That is as uncertain as the absorption near the edge.", "The shift exceeds the gap that it corrects, so the strength of the absorption near the edge is uncertain. Where that absorption is strong, the index is uncertain too, even at long wavelengths. In a magnet one shift for all transitions is crude, and those within an ion's own shell, which colour many such crystals, are missing.", "The remaining notes are on the crystal's structure and ground state.", "Another structure of this formula, one from Alexandria in space group C2/m, lies 49 meV per atom below the crystal."]}, "run_times": {"this_property": ["HSE06 single point with band energies, 2 runs (24 atoms, 45 k-points, spin-polarised): 1.7 min (bands at 2 k-points) and 1.9 min (bands at 7 k-points) on 16 vCPUs (Intel Xeon).", "r²SCAN+U single point with independent-particle optics (24 atoms, 160 k-points, 80-point k-mesh for the optics, 201 bands, k·p interpolation between the k-points, spin-polarised): 76 s on 16 vCPUs (Intel Xeon).", "r²SCAN+U single point with independent-particle optics (24 atoms, 160 k-points, 1 k-point for the optics, 70 empty bands, spin-polarised): 70 s on 16 vCPUs (Intel Xeon).", "Together these used 95 vCPU-minutes."]}}